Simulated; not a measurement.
{"formula": "Rb2CuBr2Cl2", "space_group": "Cmce", "property": "magnetic ground state among collinear orders", "method": {"name": "r²SCAN+U+rVV10 (U = 3 eV on Cu)", "program": "dft", "known_error": "It can choose the wrong order, or give one to a crystal that really has none, and on three antiferromagnets of divalent Cu in our tests, r²SCAN with a U made the strongest coupling 1.3 to 1.9 times the measured one. Its competing phases and elements may have used one too. Put on one zero, their energies agreed within 0.13 meV per atom in nine of ten, but about one magnetic run in fifty ended in another state."}, "notes": ["The moments are spins alone, and a site's is that within a sphere whose radius is about 0.4 of its atom's shortest bond.", "In our tests on five chlorides and bromides, the gap in r²SCAN with a U was up to 1.5 eV too narrow."], "caution": "Some of these results are doubtful; see the notes after them.", "values": {"magnetic_order": "antiferromagnetic", "kind_of_order_is_decided_in_this_method": true, "net_moment_μB_per_formula_unit": 0.0, "site_moments_μB": {"Cu": [0.54, -0.54], "Br": [0.09, -0.09], "Cl": [0.08, -0.08]}, "list_of_orders": [{"order": "the ground state's order (spins opposed in none of the Cu–Cu pairs at 5.05 Å and all at 8.87 Å)", "energy_meV_per_magnetic_atom": -0.5}, {"order": "parallel spins", "energy_meV_per_magnetic_atom": 0}, {"order": "spins opposed in 1/4 of the Cu–Cu pairs at 5.05 Å and 3/4 at 8.87 Å", "energy_meV_per_magnetic_atom": 0.8}, {"order": "spins opposed in half of the Cu–Cu pairs at 5.05 Å and half at 8.87 Å", "energy_meV_per_magnetic_atom": 4.0}, {"order": "spins opposed in all of the Cu–Cu pairs at 5.05 Å and all at 8.87 Å", "energy_meV_per_magnetic_atom": 11.0}]}, "structure": {"cell": {"a": 16.241, "b": 7.136, "c": 7.137}, "sites": [["Rb", "8d", 0.3659, 0, 0], ["Cu", "4a", 0, 0, 0], ["Br", "8d", 0.1556, 0, 0], ["Cl", "8f", 0, 0.2235, 0.2234]], "relaxed_in": "r²SCAN+U+rVV10 (U = 3 eV on Cu)", "starting_structure": "a measured one from the Crystallography Open Database"}, "ground_state": {"method": "r²SCAN+U+rVV10", "program": "dft", "energy_above_hull_meV_per_atom": 0}, "notes_on_the_results": {"notes": ["By their coarse meshes of k-points, the list's energies can be several meV off.", "Spins are parallel out to 7.14 Å, and opposed in all of the Cu–Cu pairs at 8.87 Å and in none at 10.09 Å. The spins form alternating (100) layers, 8.1 Å apart. The pairs that Cl bridges at over 140° are Cu–Cl–Cu at 5.05 Å (180°), all parallel.", "This is the lowest state found from ten collinear starts. The list's distances and energies, per Cu, are from rougher runs with fewer k-points, on the structure relaxed from parallel spins. With the full k-points, and relaxed only where that promised a gain, this state lies 0.6 meV per Cu below parallel spins. Relaxing this order promised next to no gain, so its structure is the one to which the parallel start relaxed. The list leaves out further states, from +4.1 up.", "The electrons with a U may settle in several states, and this is the lowest that a search found in this cell."]}}